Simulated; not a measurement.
{"formula": "Rb3ZrSb2Te6", "space_group": "C2/m", "property": "magnetic ground state among collinear orders", "method": {"name": "r²SCAN+rVV10", "program": "dft", "known_error": "On metals with no moment on V to Ni or in an f shell in our tests, it told rightly whether a magnet has a net moment or is an antiferromagnet in 4 of 7, gave moments to 7 of 18 that have no magnetic order, and made weak magnets' moments several times too large. Its competing phases and elements may have used any of our builds. Put on one zero, their energies agreed within 0.13 meV per atom in nine of ten, but about one magnetic run in fifty ended in another state."}, "notes": ["The moments are spins alone, and a site's is that within a sphere whose radius is about 0.4 of its atom's shortest bond.", "The values with spin–orbit coupling rest on a further run, with no atom moved and the spins started along c. All the others leave it out.", "The polarisation is averaged over about 0.1 eV.", "r²SCAN+rVV10 can give a metal moments that are too large, or that the real one lacks, and can choose the wrong order."], "caution": "Some of these results are doubtful; see the notes after them.", "values": {"magnetic_order": "ferromagnetic", "kind_of_order_is_decided_in_this_method": false, "net_moment_μB_per_formula_unit": 1.0, "magnetisation_T": 0.027, "site_moments_μB": {"Zr": 0.52, "Sb": 0.09}, "spin_polarisation_at_fermi_level_percent": 100, "whole_band_gap_of_the_insulating_spin_eV": 1.52, "with_spin_orbit": {"sizes_of_spin_moments_μB": {"Zr": 0.49}, "net_spin_moment_μB_per_formula_unit": 0.97}, "without_it_on_the_same_k_points": {"sizes_of_spin_moments_μB": {"Zr": 0.51}, "net_spin_moment_μB_per_formula_unit": 1.0}, "list_of_orders": [{"order": "parallel spins", "energy_meV_per_magnetic_atom": 0}, {"order": "spins opposed in none of the Zr–Zr pairs at 7.70 Å, none at 7.77 Å and all at 8.70 Å", "energy_meV_per_magnetic_atom": 0.6}, {"order": "spins opposed in all of the Zr–Zr pairs at 7.70 Å, half at 7.77 Å and half at 8.70 Å", "energy_meV_per_magnetic_atom": 10.3}, {"order": "spins opposed in all of the Zr–Zr pairs at 7.70 Å, half at 7.77 Å and none at 8.70 Å", "energy_meV_per_magnetic_atom": 11.2}]}, "structure": {"cell": {"a": 7.74, "b": 13.432, "c": 8.698, "beta": 107.29}, "sites": [["Rb", "2a", 0, 0, 0], ["Rb", "4g", 0, 0.3292, 0], ["Zr", "2d", 0, 0.5, 0.5], ["Sb", "4h", 0, 0.1662, 0.5], ["Te", "4i", 0.2454, 0, 0.6958], ["Te", "8j", 0.2248, 0.3396, 0.6938]], "relaxed_in": "r²SCAN+rVV10", "starting_structure": "a calculated one from the Alexandria database"}, "ground_state": {"method": "r²SCAN+rVV10", "program": "dft", "energy_above_hull_meV_per_atom": 46}, "notes_on_the_results": {"notes": ["By their coarse meshes of k-points, the list's energies can be several meV off.", "The magnetic order is undecided, since the lowest states are too close to rank with confidence. One of them has opposed spins and no net moment, and the values are for another.", "This is the lowest state found from eight collinear starts. The list's distances and energies, per Zr, are from rougher runs with fewer k-points, on the structure relaxed from parallel spins. With the two compared states relaxed and with the full k-points, the best other state lies 0.2 meV per Zr higher. The list leaves out further states, from +11.6 up.", "The ground state's Fermi level lies about 0.2 eV above a gap of about 1.1 eV, with 1 electron between them for every 12 atoms. It is a half-metal, with its gap in the minority spin."]}}